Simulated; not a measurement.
{"formula": "AuP2", "space_group": "Cmmm", "property": "plasma frequency and Fermi velocity", "method": {"name": "r²SCAN", "program": "The DFT code and BoltzTraP2 26.3.1", "known_error": "In our tests on 28 metals, its plasma frequencies missed the measured ones by 13% in the median and were mostly too high, most of all in the magnets Fe and FeSn, at 1.7 and 2.6 times the measured."}, "notes": ["BoltzTraP2 interpolated the bands from 1454 irreducible k-points. The sums over the Fermi surface are at 300 K, without spin–orbit coupling. The plasma frequency is Drude's, unscreened. All electrons are taken to have one mean free path λ, which isn't calculated. Correlations that make electrons heavier are left out."], "structure": {"cell": {"a": 3.252, "b": 9.172, "c": 3.843}, "sites": [["Au", "2a", 0, 0, 0], ["P", "4j", 0, 0.1701, 0.5]], "relaxed_in": "r²SCAN", "starting_structure": "a calculated one from the Alexandria database"}, "values": {"plasma_frequency_eV": 6.2, "rms_fermi_velocity_1e5_m_per_s": 8.62, "resistivity_times_mean_free_path_1e-16_ohm_m2": 11.8, "lowest_plasma_frequency_eV": 4.2, "highest_plasma_frequency_eV": 7.51, "resistivity_times_mean_free_path_along_best_axis_1e-16_ohm_m2": 8.5, "resistivity_times_mean_free_path_along_worst_axis_1e-16_ohm_m2": 21.6}, "ground_state": {"method": "r²SCAN", "program": "dft", "energy_above_hull_meV_per_atom": 56, "magnetic_order": "none"}, "notes_on_the_results": {"notes": ["The plasma frequency is 7.51 eV along b, 6.42 along c and 4.20 along a, with a root mean square of 6.20. On their own k-mesh, these sums have 0.38 states per eV and atom at the Fermi level.", "The resistivity times λ is 8.50 × 10⁻¹⁶ Ω m² along b, 11.0 along c and 21.6 along a, with a harmonic mean of 11.8."]}, "run_times": {"this_property": ["r²SCAN single point with band energies, 4 runs (3 atoms, 756 k-points): from 8 s (bands at 216 k-points) to 10 s (bands at 564 k-points) on 4 vCPUs (AMD EPYC), summing to 35 s.", "r²SCAN single point with band energies (3 atoms, 756 k-points, bands at 1,454 k-points): 5 s on 16 vCPUs (AMD EPYC).", "BoltzTraP2, band interpolation and Boltzmann transport, 3 runs (3 atoms, 2 bands): from 6 s (216 irreducible k-points) to 15 s (1,454 irreducible k-points) on 4 vCPUs (AMD EPYC), summing to 28 s.", "Together these used 5.5 vCPU-minutes."]}}